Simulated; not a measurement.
{"formula": "K3HgMn2Cl9", "space_group": "P-3m1", "property": "magnetic ground state among collinear orders", "method": {"name": "r²SCAN+U+rVV10 (U = 1.7 eV on Mn)", "program": "dft", "known_error": "On oxides and halides with a U in our tests, it told rightly whether a magnet has a net moment or is an antiferromagnet in 158 of 184, missed measured ordered moments by 0.3 μB on average, and gave an order to 10 of 11 that really have none. Its competing phases and elements may have used any of our builds. Put on one zero, their energies agreed within 0.13 meV per atom in nine of ten, but about one magnetic run in fifty ended in another state."}, "notes": ["The moments are spins alone, and a site's is that within a sphere whose radius is about 0.4 of its atom's shortest bond.", "The values with spin–orbit coupling rest on a further run, with no atom moved and the spins started along c. All the others leave it out.", "In our tests on five chlorides and bromides, the gap in r²SCAN with a U was up to 1.5 eV too narrow."], "caution": "Some of these results are doubtful; see the notes after them.", "values": {"magnetic_order": "antiferromagnetic", "kind_of_order_is_decided_in_this_method": true, "net_moment_μB_per_formula_unit": 0.0, "site_moments_μB": {"Mn": [4.42, -4.42]}, "with_spin_orbit": {"sizes_of_spin_moments_μB": {"Mn": 4.42}}, "without_it_on_the_same_k_points": {"sizes_of_spin_moments_μB": {"Mn": 4.42}}, "list_of_orders": [{"order": "the ground state's order (spins opposed in all of the Mn–Mn pairs at 5.01 Å and all at 7.29 Å)", "energy_meV_per_magnetic_atom": -34}, {"order": "spins opposed in 2/3 of the Mn–Mn pairs at 5.01 Å and 2/3 at 7.29 Å", "energy_meV_per_magnetic_atom": -30}, {"order": "spins opposed in 2/3 of the Mn–Mn pairs at 5.01 Å and 1/3 at 7.29 Å", "energy_meV_per_magnetic_atom": -26}, {"order": "spins opposed in all of the Mn–Mn pairs at 5.01 Å and none at 7.29 Å", "energy_meV_per_magnetic_atom": -25}, {"order": "parallel spins", "energy_meV_per_magnetic_atom": 0}]}, "structure": {"cell": {"a": 7.169, "c": 8.8}, "sites": [["K", "1a", 0, 0, 0], ["K", "2d", "1/3", "2/3", 0.3363], ["Hg", "1b", 0, 0, 0.5], ["Mn", "2d", "1/3", "2/3", 0.8412], ["Cl", "3e", 0.5, 0, 0], ["Cl", "6i", 0.1711, 0.8289, 0.6744]], "relaxed_in": "r²SCAN+U+rVV10 (U = 1.7 eV on Mn)", "starting_structure": "a calculated one from the Alexandria database"}, "ground_state": {"method": "r²SCAN+U+rVV10", "program": "dft", "energy_above_hull_meV_per_atom": 50}, "notes_on_the_results": {"notes": ["By their coarse meshes of k-points, the list's energies can be several meV off.", "Spins are opposed in all of the Mn–Mn pairs at 4.99 Å and in none at 7.17 Å. The spins form alternating (001) layers, 2.8 to 6.0 Å apart. The pairs that Cl bridges at over 140° are Mn–Cl–Mn at 4.99 Å (180°), all opposed.", "This is the lowest state found from eight collinear starts. The list's distances and energies, per Mn, are from rougher runs with fewer k-points, on the structure relaxed from parallel spins. With the two compared states relaxed and with the full k-points, this state lies 34 meV per Mn below parallel spins. The list leaves out further states, from −22 up."]}}